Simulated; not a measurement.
{"formula": "TaPt3", "space_group": "Pmmn", "property": "lattice thermal conductivity", "of": {"temperature_K": 600}, "method": {"name": "the phonons' Boltzmann equation with three-phonon, four-phonon and isotope scattering but none by electrons, and wave-like tunnelling between branches, on forces from r²SCAN", "program": "The DFT code, phono3py 4.13 and FourPhonon 1.3, with our own scripts for the force constants", "known_error": "In our test on six metals, against the lattice's part in published calculations that have the electrons' scattering, three came within 15% and three were about 2 to 4 times too high, and four carbides and nitrides that we checked for their high values were 4 to 9 times too high."}, "notes": ["The conductivity is a mean over directions, for the perfect lattice as it is at 0 K, whether or not that survives to this temperature.", "The force constants were fitted to the forces in 140 randomly displaced supercells, without the long-range forces of Born charges, which need a gap.", "In r²SCAN the crystal has no gap, or one of under 0.1 eV. Heat that electrons carry, which is most of a good metal's, is left out, and so is their scattering of phonons. In our test, InAs, InSb and black phosphorus, whose calculated gaps are under 0.1 eV, came within 13% of their measured conductivities. Cu, TiC and θ-TaN came within 15% of the lattice's part in published calculations that have that scattering, but W was 4 times as high. Al was about 2 to 3.5 times as high as published even without it. TiN, HfN, TaC and NbC, which were checked for their high values, were 4 to 9 times as high as published lattice parts.", "The strongest bonds set the cubic forces' share, which says little of a loosely held atom.", "The carriers' medians are weighted by the heat that each mode carries, and that of the free path needn't be the product of the other two. These medians follow whichever modes still carry the heat, so more scattering can raise them.", "Branches are counted from the lowest at each wavevector.", "The phonons' mesh has 1,573 wavevectors, and a listed mode's share of the heat is that of all its equivalent wavevectors together. The modes nearest Γ also stand for the longer waves that the mesh misses, so their shares, and those of the lowest frequencies, depend on the mesh. The four-phonon rates are sampled at random, so the lifetime and share of a mode that is scattered mostly that way can be far off.", "Tunnelling between branches is in the conductivity, and is left out of the shares of the heat and of the medians. Tunnelling isn't calculated again for any figure in grains, with one isotope or without four-phonon scattering.", "The grains' walls are taken to scatter every phonon.", "The heat capacity and the diffusivity too are the vibrations' alone.", "The supercells' electrons are smeared by 0.2 eV, which weakens any anomaly that comes from the Fermi surface.", "Wavevectors q are in the reciprocal axes of the conventional cell.", "The values leave out spin–orbit coupling."], "structure": {"origin_choice": 2, "cell": {"a": 4.584, "b": 5.563, "c": 4.892}, "sites": [["Ta", "2a", 0.25, 0.25, 0.1596], ["Pt", "2b", 0.25, 0.75, 0.1581], ["Pt", "4e", 0.25, -0.0001, 0.6658]], "relaxed_in": "r²SCAN", "starting_structure": "a measured one from the Crystallography Open Database"}, "values": {"conductivity_W_per_m_K": 2.9, "conductivity_by_axis_W_per_m_K": {"a": 3.0, "b": 3.2, "c": 2.6}, "isotopically_pure_conductivity_W_per_m_K": 2.9, "conductivity_in_100_nm_grains_W_per_m_K": 2.6, "lattice_thermal_diffusivity_mm2_per_s": 1.1, "isochoric_heat_capacity_MJ_per_m3_K": 2.64, "heat_carriers": {"median_free_path_nm": 5.3, "median_speed_km_per_s": 1.7, "median_lifetime_ps": 3.9, "percent_of_heat_capacity_that_carries_half_the_heat": 4.7}, "frequency_below_which_heat_is_carried_cm-1": {"50%": 74, "90%": 136}, "percent_of_heat_by_frequency_cm-1": {"0 to 40": 24, "40 to 60": 16, "60 to 80": 13, "80 to 100": 10, "100 to 120": 13, "120 to 140": 15, "140 to 160": 6, "over 160": 2}, "percent_of_heat_by_branch": {"1": 15, "2": 15, "3": 22, "4": 4, "5": 3, "6": 2, "7 to 24": 39}, "modes_that_carry_the_most_heat": [{"branch": 3, "at": "q = (0, 1/11, 0)", "equivalent_wavevectors": 2, "frequency_cm-1": 26, "speed_km_per_s": 4.7, "lifetime_ps": 33, "percent_of_heat": 1.9}, {"branch": 3, "at": "q = (1/13, 1/11, 1/11)", "equivalent_wavevectors": 8, "frequency_cm-1": 43, "speed_km_per_s": 4.2, "lifetime_ps": 12, "percent_of_heat": 1.8}, {"branch": 3, "at": "q = (0, 0, 1/11)", "equivalent_wavevectors": 2, "frequency_cm-1": 29, "speed_km_per_s": 4.5, "lifetime_ps": 24, "percent_of_heat": 1.6}, {"branch": 3, "at": "q = (0, 1/11, 1/11)", "equivalent_wavevectors": 4, "frequency_cm-1": 37, "speed_km_per_s": 4.4, "lifetime_ps": 16, "percent_of_heat": 1.6}, {"branch": 3, "at": "q = (1/13, 1/11, 0)", "equivalent_wavevectors": 4, "frequency_cm-1": 33, "speed_km_per_s": 4.2, "lifetime_ps": 18, "percent_of_heat": 1.6}, {"branch": 3, "at": "q = (1/13, 0, 0)", "equivalent_wavevectors": 2, "frequency_cm-1": 26, "speed_km_per_s": 4.6, "lifetime_ps": 24, "percent_of_heat": 1.4}, {"branch": 3, "at": "q = (1/13, 0, 1/11)", "equivalent_wavevectors": 4, "frequency_cm-1": 37, "speed_km_per_s": 4.3, "lifetime_ps": 14, "percent_of_heat": 1.4}, {"branch": 3, "at": "q = (1/13, 2/11, 1/11)", "equivalent_wavevectors": 8, "frequency_cm-1": 60, "speed_km_per_s": 4.1, "lifetime_ps": 6.9, "percent_of_heat": 0.9}], "heat_capacity_weighted_anharmonic_linewidth_percent_of_frequency": 2.2, "cubic_forces_at_classical_thermal_displacements_percent_of_harmonic": 23, "four_phonon_percent_of_heat_carrying_phonons_scattering": 18, "tunnelling_percent_of_conductivity": 8}, "ground_state": {"method": "r²SCAN", "program": "dft", "energy_above_hull_meV_per_atom": 0, "magnetic_order": "none"}, "notes_on_the_results": {"notes": ["The conductivity would be 29% higher without four-phonon scattering, and 2% lower in the relaxation-time approximation.", "Our own correction for the longest sound waves, which phono3py's mesh samples poorly, gives 6% of the conductivity.", "A separate calculation of its harmonic spectrum, by frozen waves, found no imaginary mode at its own wavevectors."]}, "run_times": {"this_property": ["Drawing of randomly displaced supercells: 1 s on 4 vCPUs (AMD EPYC).", "r²SCAN single point, 144 runs: from 13 s (24 atoms, 48 k-points) to 88 s (40 atoms, 80 k-points) on 16 vCPUs, summing to 73 min.", "phono3py and FourPhonon, phonon Boltzmann transport with three-phonon scattering and randomly sampled four-phonon processes, after a fit of force constants to given forces (8 atoms, 1,573 three-phonon q-points): 5.1 min on 16 vCPUs (AMD EPYC).", "Together these used 21 vCPU-hours."]}}